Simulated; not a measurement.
{"formula": "W", "space_group": "Pm-3n", "property": "lattice thermal conductivity", "of": {"temperature_K": 600}, "method": {"name": "the phonons' Boltzmann equation with three-phonon, four-phonon and isotope scattering but none by electrons, and wave-like tunnelling between branches, on forces from r²SCAN", "program": "The DFT code, phono3py 4.13 and FourPhonon 1.3, with our own scripts for the force constants", "known_error": "In our test on six metals, against the lattice's part in published calculations that have the electrons' scattering, three came within 15% and three were about 2 to 4 times too high, and four carbides and nitrides that we checked for their high values were 4 to 9 times too high."}, "notes": ["The conductivity is a mean over directions, for the perfect lattice as it is at 0 K, whether or not that survives to this temperature.", "The force constants were fitted to the forces in 62 randomly displaced supercells.", "In r²SCAN the crystal has no gap, or one of under 0.1 eV. Heat that electrons carry, which is most of a good metal's, is left out, and so is their scattering of phonons. In our test, InAs, InSb and black phosphorus, whose calculated gaps are under 0.1 eV, came within 13% of their measured conductivities. Cu, TiC and θ-TaN came within 15% of the lattice's part in published calculations that have that scattering, but W was 4 times as high. Al was about 2 to 3.5 times as high as published even without it.", "The strongest bonds set the cubic forces' share, which says little of a loosely held atom.", "The carriers' medians are weighted by the heat that each mode carries, and that of the free path needn't be the product of the other two. These medians follow whichever modes still carry the heat, so more scattering can raise them.", "Branches are counted from the lowest at each wavevector.", "The phonons' mesh has 1,331 wavevectors, and a listed mode's share of the heat is that of all its equivalent wavevectors together. The modes nearest Γ also stand for the longer waves that the mesh misses, so their shares, and those of the lowest frequencies, depend on the mesh.", "Tunnelling between branches is in the conductivity, and is left out of the shares of the heat and of the medians. Tunnelling isn't calculated again for any figure in grains, with one isotope or without four-phonon scattering.", "The grains' walls are taken to scatter every phonon.", "The heat capacity and the diffusivity too are the vibrations' alone.", "The supercells' electrons are smeared by 0.2 eV, which weakens any anomaly that comes from the Fermi surface.", "Wavevectors q are in the reciprocal axes of the conventional cell.", "The values leave out spin–orbit coupling.", "The remaining notes are on the crystal's structure and ground state.", "A real form can lie above another if it is made at high pressure or temperature. DFT can also misrank two forms, as r²SCAN puts rutile above anatase, and hcp Co above bcc."], "caution": "Some of these results are doubtful; see the notes after them.", "values": {"conductivity_W_per_m_K": 34, "isotopically_pure_conductivity_W_per_m_K": 36, "conductivity_in_100_nm_grains_W_per_m_K": 21, "lattice_thermal_diffusivity_mm2_per_s": 14, "isochoric_heat_capacity_MJ_per_m3_K": 2.54, "heat_carriers": {"median_free_path_nm": 56, "median_speed_km_per_s": 2.3, "median_lifetime_ps": 24, "percent_of_heat_capacity_that_carries_half_the_heat": 7.3}, "frequency_below_which_heat_is_carried_cm-1": {"50%": 110, "90%": 173}, "percent_of_heat_by_frequency_cm-1": {"0 to 20": 4, "20 to 40": 5, "40 to 60": 8, "60 to 80": 11, "80 to 100": 14, "100 to 120": 19, "120 to 140": 17, "140 to 160": 11, "160 to 180": 3, "180 to 200": 3, "over 200": 5}, "percent_of_heat_by_branch": {"1": 16, "2": 13, "3": 15, "4": 9, "5": 7, "6": 5, "7 to 24": 36}, "modes_that_carry_the_most_heat": [{"branch": 3, "at": "q = (1/11, 1/11, 0)", "equivalent_wavevectors": 12, "frequency_cm-1": 43, "speed_km_per_s": 5.0, "lifetime_ps": 50, "percent_of_heat": 1.7}, {"branch": 4, "at": "q = (3/11, 2/11, 1/11)", "equivalent_wavevectors": 48, "frequency_cm-1": 105, "speed_km_per_s": 3.5, "lifetime_ps": 29, "percent_of_heat": 1.5}, {"branch": 3, "at": "q = (1/11, 0, 0)", "equivalent_wavevectors": 6, "frequency_cm-1": 34, "speed_km_per_s": 5.6, "lifetime_ps": 57, "percent_of_heat": 1.5}, {"branch": 3, "at": "q = (2/11, 1/11, 1/11)", "equivalent_wavevectors": 24, "frequency_cm-1": 73, "speed_km_per_s": 4.8, "lifetime_ps": 28, "percent_of_heat": 1.4}, {"branch": 1, "at": "q = (1/11, 1/11, 0)", "equivalent_wavevectors": 12, "frequency_cm-1": 20, "speed_km_per_s": 2.3, "lifetime_ps": 190, "percent_of_heat": 1.3}, {"branch": 2, "at": "q = (1/11, 0, 0)", "equivalent_wavevectors": 6, "frequency_cm-1": 14, "speed_km_per_s": 2.3, "lifetime_ps": 310, "percent_of_heat": 1.3}, {"branch": 1, "at": "q = (1/11, 0, 0)", "equivalent_wavevectors": 6, "frequency_cm-1": 14, "speed_km_per_s": 2.3, "lifetime_ps": 310, "percent_of_heat": 1.3}, {"branch": 3, "at": "q = (2/11, 2/11, 1/11)", "equivalent_wavevectors": 24, "frequency_cm-1": 86, "speed_km_per_s": 4.3, "lifetime_ps": 33, "percent_of_heat": 1.3}], "heat_capacity_weighted_anharmonic_linewidth_percent_of_frequency": 0.22, "cubic_forces_at_classical_thermal_displacements_percent_of_harmonic": 12, "four_phonon_percent_of_heat_carrying_phonons_scattering": 11, "tunnelling_percent_of_conductivity": 2}, "structure": {"cell": {"a": 5.054}, "sites": [["W", "2a", 0, 0, 0], ["W", "6c", 0.25, 0, 0.5]], "relaxed_in": "r²SCAN", "starting_structure": "a calculated one from the Open Quantum Materials Database"}, "ground_state": {"method": "r²SCAN", "program": "dft", "energy_above_hull_meV_per_atom": 111, "magnetic_order": "none"}, "notes_on_the_results": {"notes": ["Its phonons live so long that scattering by electrons, which is left out, may well dominate. So the conductivity may be several times too high, and fall too fast with temperature.", "The conductivity would be 16% higher without four-phonon scattering, and 8% lower in the relaxation-time approximation.", "Our own correction for the longest sound waves, which phono3py's mesh samples poorly, gives 4% of the conductivity.", "A separate calculation of its harmonic spectrum, by frozen waves, found no imaginary mode at its own wavevectors.", "The remaining notes are on the crystal's structure and ground state.", "The crystal lies 111 meV per atom above another structure of this formula, a measured one (COD 9006486) in space group Im-3m."]}, "run_times": {"this_property": ["Drawing of randomly displaced supercells: 1 s on 4 vCPUs (Intel Xeon).", "r²SCAN single point, 66 runs: from 16 s (24 atoms, 48 k-points) to 83 s (40 atoms, 60 k-points) on 16 vCPUs, summing to 41 min.", "phono3py and FourPhonon, phonon Boltzmann transport with three-phonon scattering and randomly sampled four-phonon processes, after a fit of force constants to given forces (8 atoms, 1,331 three-phonon q-points): 77 s on 16 vCPUs (AMD EPYC).", "Together these used 11 vCPU-hours."]}}